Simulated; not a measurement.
{"formula": "SrYGa3", "space_group": "Cmcm", "property": "optical response and colour of a metal", "method": {"name": "r²SCAN", "program": "dft", "known_error": "In our tests on 21 metals, its reflectance near 633 nm missed the measured one by 4 percentage points in the median, but by 19 to 28 in copper, TiN and AuAl₂, and in an earlier test by 38 in VN."}, "notes": ["The spectrum is that of independent particles, without local fields or spin–orbit coupling. The free electrons' damping isn't calculated, but taken as 0.1 eV. The transitions between bands are smeared by 0.1 eV, and their lifetimes, which would smooth peaks and dips, are left out.", "A reflectance is a flat surface's at normal incidence, and the colour is that of its mirror reflection in daylight. They and ε are means over polarisations. The film is free-standing and has that mean ε, and the sunlight is AM1.5G. The sphere is far smaller than the wavelength, and a value for a range is a mean over photon energy. The dip is the lowest clear local minimum from 390 to 750 nm, and its place is only rough.", "The lowest plasmon is taken as the first energy at which ε₁ rises through zero with an ε₂ under 2, or under 5 if that zero is sharp. The strongest peak of energy loss can lie far higher. Over 8 eV ε₁ often grazes zero, so the plasmon can be many eV wide, and another zero could have counted. Its energy hasn't been tested against measurement."], "values": {"unscreened_plasma_energy_of_free_electrons_eV": 2.4, "least_unscreened_plasma_energy_over_polarisations_eV": 1.79, "polarisation_of_plasmon_and_onset": "along a", "lowest_plasmon_eV": 12.62, "interband_onset_eV": null, "reflectance_percent": {"450 nm": 40, "550 nm": 45, "633 nm": 50, "650 nm": 50}, "permittivity_at_633_nm": {"ε1": -0.03, "ε2": 16}, "dip_in_reflectance": {"wavelength_nm": 490, "reflectance_percent": 38}, "interband_ε2": {"0.5 eV": 27, "0.75 eV": 26, "1 eV": 25, "1.25 eV": 22, "1.5 eV": 20, "2 eV": 15, "3 eV": 11, "5 eV": 7.3}, "plasmonic_quality_−ε1/ε2_at_633_nm": 0.0, "colour_CIELAB": {"L*": 73, "a*": 3, "b*": 6, "C*": 7}, "sunlight_absorbed_by_an_opaque_piece_percent": 52, "daylight_through_a_10_nm_film_percent": 35, "width_of_hyperbolic_range_eV": 0.0, "absorption_of_a_small_sphere_in_water_um2_per_um3": {"400 to 700 nm": 18, "700 to 1350 nm": 6.0}, "mean_interband_ε2_from_800_to_2500_nm": 24}, "structure": {"cell": {"a": 4.558, "b": 25.731, "c": 4.219}, "sites": [["Sr", "4c", 0, 0.0741, 0.25], ["Y", "4c", 0, 0.7971, 0.25], ["Ga", "4c", 0, 0.3775, 0.25], ["Ga", "4c", 0, 0.4753, 0.25], ["Ga", "4c", 0, 0.6789, 0.25]], "relaxed_in": "r²SCAN", "starting_structure": "a calculated one from the Alexandria database"}, "ground_state": {"method": "r²SCAN", "program": "dft", "energy_above_hull_meV_per_atom": 44, "magnetic_order": "none"}, "notes_on_the_results": {"notes": ["The free electrons' plasma energy is 2.40 eV (2.8 along a, 1.8 along b and 2.5 along c). The plasmon is given for light polarised along a, where the crystal conducts best. That polarisation's ε₁ first rises through zero at 0.76 eV, but with an ε₂ of 13 that is too damped to count as a plasmon. The lowest zero that is sharp, or has little loss, is the plasmon at 12.62 eV.", "For light polarised along a, the ε₂ of the transitions between bands is already over 1 at 0.3 eV, the lowest energy that is looked at, so no onset is given. A clear window, in which it stays under 1 just above the plasmon, is looked for only where the plasmon lies under 5 eV.", "At 633 nm, by axis, ε is 3.4 + 13i along a, −1.0 + 20i along b and −2.4 + 14i along c. Depending on the polarisation, it reflects 43% along a, 54% along b and 52% along c, a contrast of 11 points.", "The absorption of a small sphere of it in water has no strong, clear peak between 0.5 and 5 eV, but rises to 69 μm² per μm³ by 5 eV. The sphere's plasmon needs ε₁ near −3.5 and a small ε₂.", "From 3.48 eV to 5.55 eV, ε₁ is negative for one polarisation and positive for another, and that is the widest of several such stretches. But to count as hyperbolic it has to be larger in size than ε₂ in both, and no such range is 0.05 eV wide. Within that stretch it comes nearest at 4.16 eV, where ε is 3.1 + 11i along a, −3.1 + 11i along b and −2.1 + 9.8i along c."]}, "run_times": {"this_property": ["r²SCAN single point with independent-particle optics (10 atoms, 240 k-points, 151 bands, k·p interpolation between the k-points): 2.5 min on 4 vCPUs (AMD EPYC)."]}}